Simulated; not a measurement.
{"formula": "CeHSe", "space_group": "P6_3/mmc", "property": "a calculation that gave no result", "of": {"calculation": "the phonons' Boltzmann equation", "settings": {"functional": "r2SCAN", "temperature": 300, "grain": 100}}, "method": {"name": "the phonons' Boltzmann equation, for the crystal as relaxed in r²SCAN", "program": "dft"}, "notes": ["The remaining notes are on the crystal's structure and ground state.", "r²SCAN leaves the 4f electron of trivalent Ce at the Fermi level, which can make an insulator a metal. A partly filled 4f shell has several states in r²SCAN, and a calculation can end in one that is up to 0.1 eV per atom above the lowest.", "Beside the open 4f shell of trivalent Ce, Eu or Yb, the gap in r²SCAN usually opens at the 4f levels, and was 4 to 8 times too narrow in our tests on five oxides.", "r²SCAN can choose the wrong magnetic order, or give one to a crystal that really has none."], "caution": "Some of these results are doubtful; see the notes after them.", "structure": {"cell": {"a": 4.06, "c": 8.002}, "sites": [["Ce", "2c", "1/3", "2/3", 0.25], ["H", "2d", "1/3", "2/3", 0.75], ["Se", "2a", 0, 0, 0]], "relaxed_in": "r²SCAN", "starting_structure": "a calculated one from the Materials Project"}, "ground_state": {"method": "r²SCAN", "program": "dft", "energy_above_hull_meV_per_atom": 0, "magnetic_order": "ferromagnetic", "kind_of_order_is_decided_in_this_method": false}, "notes_on_the_results": {"notes": ["Those differ slightly, which adds to the error of any difference between the runs, and can by itself fail a check.", "The conductivity isn't settled, since in 1 of the first 2 pairs of displaced supercells the electrons settled with other magnetic moments than the crystal's at rest.", "The remaining notes are on the crystal's structure and ground state.", "The magnetic order is undecided, since the lowest states are too close to rank with confidence.", "The gap depends on the order: in r²SCAN and on the same k-points, another state, with opposed spins and no net moment, has a gap that is 0.22 eV wider.", "A distortion to a lower symmetry strains the crystal by up to 0.4% and shifts atoms by up to 0.02 Å, which is averaged out in the structure that is given."]}, "run_times": {"this_calculation": ["Drawing of randomly displaced supercells: 1 s on 4 vCPUs (AMD EPYC).", "r²SCAN single point, 2 runs (120 atoms, 12 k-points, spin-polarised): 26 to 38 min each on 16 vCPUs (AMD EPYC).", "r²SCAN single point, with its SCF unconverged, 3 runs (72 atoms, 18 k-points, spin-polarised): 45 to 70 min each on 16 vCPUs (AMD EPYC), summing to 2.7 h.", "r²SCAN single point, out of memory (72 atoms, 18 k-points, spin-polarised): 1 s on 32 vCPUs (AMD EPYC).", "r²SCAN single point (72 atoms, 18 k-points, spin-polarised): 4.9 h on 32 vCPUs (Intel Xeon).", "Together these used 217 vCPU-hours."]}}